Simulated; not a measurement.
{"formula": "Mn2GaO4", "space_group": "P4_122", "property": "relaxed structure and formation energy", "method": {"name": "r²SCAN+U (U = 1.7 eV on Mn)", "program": "dft", "known_error": "On oxides and halides with a U in our tests, it missed measured formation enthalpies by 0.03 eV per atom and volumes by 1% on average. Its competing phases and elements may have used any of our builds. Put on one zero, their energies agreed within 0.13 meV per atom in nine of ten, but about one magnetic run in fifty ended in another state."}, "notes": ["A learned potential took the relaxation's first steps, and DFT finished it. No distortion of lower symmetry was looked for, except any that an order of spins or orbitals brings, so the crystal may be unstable against one.", "The hull is built from a list of measured and predicted phases of these elements, in the same method. Most of those were relaxed by a learned potential and then loosely by DFT, which in a few left the potential's cell as it was.", "The energies of the metals with a U, and of O₂, F₂ and Cl₂, each have a shift that is fitted to measured formation enthalpies.", "A label such as Mn1 counts that element's sites, in the structure's order.", "The formation energy is relative to Mn's fitted energy, α-Ga and O₂'s fitted energy.", "Our list of phases has no other structure of this formula, so none was compared.", "Its gap is called direct or indirect in the zone of the magnetic cell, which is twice as large as the crystal's primitive cell and folds its bands.", "In our tests on oxides, the gap in r²SCAN with a U missed measured ones by 0.5 eV on average, and was about as often too wide as too narrow.", "r²SCAN+U can choose the wrong magnetic order, or give one to a crystal that really has none."], "caution": "Some of these results are doubtful; see the notes after them.", "values": {"formation_energy_eV_per_atom": -2.093, "energy_above_hull_meV_per_atom": 20, "band_gap_eV": 1.44, "gap_is_direct": false, "least_direct_gap_eV": 1.46, "density_g_per_cm3": 5.25, "volume_Å3_per_atom": 11.01, "magnetic_order": "antiferromagnetic", "kind_of_order_is_decided_in_this_method": true, "net_moment_μB_per_formula_unit": 0.0, "dimensions_of_bonding": 3, "is_polar": false, "nearest_neighbours_Å": {"Mn–O": 1.94, "Ga–O": 1.95}, "neighbours": {"Mn1": "6 O (2 at 1.94, 2 at 1.98 and 2 at 2.21 Å) [MnO₆ octahedron, uneven bonds, angles 82 to 99°]", "Mn2": "4 O (2 at 2.02 and 2 at 2.06 Å) [MnO₄ tetrahedron]", "Ga": "6 O (2 at 1.95, 2 at 1.99 and 2 at 2.07 Å) [GaO₆ octahedron, angles 83 to 99°]", "O1": "3 Mn (1 at 1.94, 1 at 2.02 and 1 at 2.21 Å) and 1 Ga at 1.95 Å", "O2": "2 Mn at 1.98 and 2.06 Å and 2 Ga at 1.99 and 2.07 Å"}, "shortest_distances_of_other_pairs_Å": {"Mn–Ga": 2.94, "Ga–Ga": 3.04, "Mn–Mn": 3.06}, "lowest_mixture_of_other_formulas": [{"formula": "Mn3O4", "space_group": "I4_1/amd", "share_of_atoms": 0.5, "formation_energy_eV_per_atom": -2.061}, {"formula": "MnGa2O4", "space_group": "Fd-3m", "share_of_atoms": 0.5, "formation_energy_eV_per_atom": -2.165, "structure_is_by_analogy": true}], "energy_above_that_mixture_meV_per_atom": 20}, "structure": {"cell": {"a": 5.871, "c": 8.943}, "sites": [["Mn", "4a", 0, 0.252, 0], ["Mn", "4c", 0.2482, 0.2482, 0.375], ["Ga", "4b", 0.5, 0.2514, 0], ["O", "8d", 0.0348, 0.2484, 0.7539], ["O", "8d", 0.2499, 0.4774, 0.9815]], "relaxed_in": "r²SCAN+U (U = 1.7 eV on Mn)", "before_relaxation": {"source": "a calculated one from the Alexandria database", "space_group": "P4_122", "cell": {"a": 5.97, "c": 9.076}, "sites": [["Mn", "4a", 0, 0.2539, 0], ["Mn", "4c", 0.2479, 0.2479, 0.375], ["Ga", "4b", 0.5, 0.2513, 0], ["O", "8d", 0.0347, 0.2497, 0.7542], ["O", "8d", 0.2511, 0.4779, 0.9821]]}}, "notes_on_the_results": {"notes": ["Through its 6 O, Mn1 shares edges with 2 Mn and 4 Ga, and corners with 6 Mn (Mn–O–Mn 118 to 122°). Through its 4 O, Mn2 shares corners with 6 Mn (Mn–O–Mn 118 to 122°) and 6 Ga. Through its 6 O, Ga shares edges with 4 Mn and 2 Ga, and corners with 6 Mn.", "In rougher runs, whose k-points may differ, another magnetic order lies only 2.5 meV per Mn above the one that is given, and has a gap in r²SCAN+U that is about 0.5 eV narrower.", "Occupations of the d shells' natural orbitals, out of 1 for each spin, with U = 1.7 eV on Mn: Mn1, majority 1.00 × 3, 0.99, 0.47 and minority 0.25, 0.16, 0.07, 0.06, 0.05; Mn2, majority 1.00, 0.99 × 3, 0.98 and minority 0.08, 0.07 × 2, 0.04, 0.03.", "The electrons with a U may settle in several states, and this is the lowest that a search found in this cell."]}, "run_times": {"relaxation_and_ground_state": ["The learned potential PET-OMat, first guess at the structure, which DFT may not use (28 atoms): 14 s on 4 vCPUs (AMD EPYC).", "r²SCAN+U single point, 4 runs (28 atoms, spin-polarised): from 35 s (36 k-points) to 43 s (64 k-points, light settings) on 4 vCPUs (AMD EPYC), summing to 2.6 min.", "r²SCAN+U single point, 36 runs (spin-polarised): from 17 s (28 atoms, 150 k-points) to 94 s (28 atoms, 192 k-points) on 16 vCPUs, summing to 16 min.", "r²SCAN+U search for the lowest filling of the orbitals, 2 runs (spin-polarised, light settings): 31 s (56 atoms, 4 k-points) and 90 s (28 atoms, 8 k-points) on 4 vCPUs (AMD EPYC).", "r²SCAN+U relaxation, 4 runs (spin-polarised): from 29 s (28 atoms, 36 k-points, 7 steps) to 1.7 min (28 atoms, 64 k-points, 6 steps) on 16 vCPUs (AMD EPYC), summing to 3.5 min.", "r²SCAN+U single point with band energies, 2 runs (56 atoms, 96 k-points, spin-polarised): 84 s (bands at 29 k-points) and 2.8 min (bands at 53 k-points) on 16 vCPUs (AMD EPYC).", "Together these used 6.7 vCPU-hours."]}}